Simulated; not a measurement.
{"material": "amorphous Nb₂Si₂O₉ on Ge", "family": "amorphous insulators on silicon, germanium and other cubic channels", "design": {"channel": "Ge", "host": "Nb", "guest": "Si", "share": 0.5, "nitrogen": 0}, "what": "one cell of amorphous Nb₂Si₂O₉", "formula": "Nb16O72Si16", "method": "Quenched from the melt with the learned potential PET-MAD, which also gave the vibrations, and relaxed with its cell in r²SCAN (our DFT code). The gap with vibrations is from one snapshot, so its difference from the gap at rest is noisy. A gap is at Γ. It passes over one filled level for every 20 anions, and up to as many empty ones that are spread over fewer than ten atoms. The number of empty levels that are passed over is 2 in r²SCAN, 2 in HSE06, and in dielectric-dependent PBE0 2 at rest and 1 in the snapshot. So those four gaps may not all end on the same level. With 1 empty level passed over in each, and the same filled ones, the gaps would be 3.93, 5.02, 6.50 and 6.05 eV. Our DFT code is version 0.2.0, and VASP is version 6.6.1, in our patched build r10. PET-MAD gives forces in two ways, as the gradient of its energy and by a quicker direct prediction, which needn't agree with it. This cell was quenched with the gradient, and the glasses in the method's own check against measurements with the direct forces. The optical permittivity is from r²SCAN in VASP.", "check_against_measurements": {"summary": "This method failed its check, against internal photoemission from one group on 12 channels and photoemission from seven groups on silicon. Between channels, a change in the insulator's conduction edge over the channel's valence edge was 0.68 eV off (root mean square), where 0.5 was allowed and predicting no change gives 0.70. A change of insulator was 0.69 eV off for electrons, against 0.64, and 0.87 for holes, against 0.92. Without silica, both were about twice as far off as predicting no change. Against internal photoemission, the conduction edges of insulators other than silica lay 0.5 eV too low on silicon, on average, and 0.5 eV too high on germanium. Barriers for holes were 0.7 eV too high on average, and Al₂O₃'s and HfO₂'s on silicon 0.9 to 2.3 eV too high. Nine of the alloy channels weren't compared, SiGe among them. The channel's gap, which the barrier for electrons subtracts, is unchecked, as are the density, the permittivity and the bonds.", "properties": {}}, "caveats": ["By our own rule, a cell is partly crystallised if its cations' strongest Bragg peak is over half a perfect crystal's. Glassy ones have 0.15 to 0.4 of it, and some lie between.", "The hybrid's gaps of these glasses can miss those of real films by about 2 eV either way. Silica's is 9.9 eV against a measured 8.9 (Afanas'ev and Stesmans, 2000)."], "quench_ps": 13.8, "partly_crystallised": false, "density_g_cm3": 3.099, "optical_permittivity_zz": 3.073, "gap_ev": {"r2scan": 3.981, "hse06": 5.075, "dielectric_dependent_pbe0": 6.559, "dielectric_dependent_pbe0_with_vibrations": 6.048}, "cations": {"Nb": {"anions_around": 5.312, "median_bond_angstrom": 1.93}, "Si": {"anions_around": 4.062, "median_bond_angstrom": 1.619}}, "largest_force_left_ev_angstrom": 0.044, "structure_from_learned_potential": {"lattice_angstrom": [[11.9, 0.0, 0.0], [0.0, 11.9, 0.0], [0.0, 0.0, 11.9]], "sites_fractional": [["Nb", 0.3132, 0.94, 0.8501], ["Nb", 0.9694, 0.2661, 0.4233], ["O", 0.0788, 0.323, 0.5262], ["O", 0.2235, 0.8288, 0.7794], ["O", 0.0037, 0.4658, 0.7318], ["O", 0.1529, 0.1991, 0.1337], ["O", 0.9119, 0.2341, 0.2671], ["Si", 0.8429, 0.7001, 0.1986], ["O", 0.4996, 0.5888, 0.5959], ["O", 0.5457, 0.0113, 0.5767], ["Nb", 0.2318, 0.3182, 0.5645], ["O", 0.5332, 0.9539, 0.325], ["O", 0.313, 0.6786, 0.1194], ["Si", 0.5679, 0.7057, 0.5791], ["Nb", 0.2991, 0.2663, 0.114], ["Nb", 0.5159, 0.0773, 0.2239], ["O", 0.4113, 0.2402, 0.8095], ["O", 0.7007, 0.4879, 0.9771], ["O", 0.2314, 0.1906, 0.6638], ["O", 0.7023, 0.5426, 0.3512], ["O", 0.6853, 0.3394, 0.4169], ["Nb", 0.3888, 0.5046, 0.6765], ["Si", 0.2281, 0.7457, 0.0387], ["O", 0.5925, 0.1307, 0.7686], ["Si", 0.7632, 0.4236, 0.3416], ["O", 0.9073, 0.1329, 0.0967], ["O", 0.094, 0.2945, 0.8447], ["Si", 0.437, 0.9321, 0.5907], ["O", 0.8169, 0.6494, 0.0745], ["O", 0.0731, 0.1566, 0.3553], ["O", 0.5609, 0.9987, 0.0953], ["O", 0.2856, 0.3144, 0.9704], ["O", 0.3057, 0.6241, 0.7398], ["O", 0.7211, 0.9097, 0.9715], ["Si", 0.4027, 0.707, 0.2231], ["O", 0.2661, 0.3886, 0.7203], ["Si", 0.3963, 0.9303, 0.3461], ["Si", 0.0011, 0.5839, 0.6656], ["O", 0.6212, 0.7066, 0.9866], ["O", 0.9739, 0.8958, 0.9877], ["O", 0.9107, 0.8168, 0.1844], ["O", 0.783, 0.6425, 0.8543], ["Si", 0.9773, 0.3519, 0.7995], ["Si", 0.7483, 0.375, 0.9177], ["O", 0.8836, 0.3818, 0.895], ["O", 0.7527, 0.0407, 0.6324], ["O", 0.3614, 0.8067, 0.3082], ["Si", 0.202, 0.6946, 0.7949], ["O", 0.6761, 0.146, 0.2136], ["O", 0.3716, 0.9708, 0.7029], ["O", 0.2887, 0.4783, 0.5275], ["O", 0.6133, 0.7152, 0.4517], ["O", 0.7273, 0.7361, 0.2607], ["Nb", 0.7846, 0.2297, 0.15], ["O", 0.6769, 0.3453, 0.8058], ["Nb", 0.0396, 0.5853, 0.376], ["Si", 0.7268, 0.6215, 0.9762], ["O", 0.7627, 0.3777, 0.2132], ["O", 0.3368, 0.6017, 0.3075], ["O", 0.8359, 0.8325, 0.7684], ["Si", 0.0163, 0.8624, 0.1149], ["O", 0.6707, 0.7143, 0.669], ["O", 0.8631, 0.0681, 0.8345], ["Nb", 0.5409, 0.2876, 0.7389], ["O", 0.1986, 0.6688, 0.9287], ["O", 0.5104, 0.1867, 0.3595], ["O", 0.2701, 0.8677, 0.991], ["O", 0.3127, 0.386, 0.2083], ["O", 0.4788, 0.8041, 0.6055], ["Nb", 0.2464, 0.2431, 0.8157], ["Si", 0.7879, 0.707, 0.7357], ["Si", 0.6372, 0.6602, 0.3295], ["O", 0.143, 0.4674, 0.339], ["O", 0.2518, 0.0853, 0.8722], ["O", 0.4316, 0.1877, 0.1271], ["O", 0.1124, 0.769, 0.1071], ["O", 0.8897, 0.4108, 0.3967], ["O", 0.2979, 0.2849, 0.4325], ["O", 0.9157, 0.6108, 0.2709], ["O", 0.3575, 0.0312, 0.2613], ["O", 0.1113, 0.7084, 0.3648], ["O", 0.4685, 0.4256, 0.3838], ["Nb", 0.5593, 0.8559, 0.0167], ["Nb", 0.0326, 0.1286, 0.2026], ["Nb", 0.308, 0.4642, 0.3577], ["O", 0.481, 0.4479, 0.7836], ["O", 0.0095, 0.027, 0.6501], ["O", 0.9222, 0.2616, 0.7156], ["O", 0.4663, 0.8972, 0.8971], ["O", 0.7314, 0.2731, 0.0081], ["O", 0.4732, 0.8002, 0.1273], ["O", 0.8834, 0.1801, 0.5093], ["Nb", 0.5364, 0.3033, 0.4517], ["Nb", 0.8944, 0.1101, 0.6712], ["O", 0.3636, 0.9463, 0.4771], ["O", 0.0312, 0.5665, 0.5355], ["Nb", 0.8498, 0.9278, 0.8935], ["O", 0.8781, 0.6415, 0.6605], ["Si", 0.6292, 0.0923, 0.643], ["O", 0.0865, 0.6659, 0.7317], ["O", 0.0587, 0.9749, 0.1807], ["O", 0.6133, 0.2205, 0.59], ["O", 0.4557, 0.3454, 0.6014], ["O", 0.5256, 0.6478, 0.2549]]}, "structure_after_r2scan": {"lattice_angstrom": [[11.953, 0.391, -0.331], [0.391, 11.826, 0.137], [-0.331, 0.137, 11.73]], "sites_fractional": [["Nb", 0.2945, 0.9408, 0.8308], ["Nb", 0.98, 0.2547, 0.4314], ["O", 0.1009, 0.3185, 0.5131], ["O", 0.2046, 0.8318, 0.7605], ["O", 0.9824, 0.4711, 0.7278], ["O", 0.1646, 0.1787, 0.1534], ["O", 0.9393, 0.247, 0.2634], ["Si", 0.8374, 0.6989, 0.1957], ["O", 0.5067, 0.5901, 0.6033], ["O", 0.544, 0.9893, 0.5947], ["Nb", 0.2537, 0.3168, 0.5669], ["O", 0.532, 0.9574, 0.3105], ["O", 0.3231, 0.6845, 0.1053], ["Si", 0.5597, 0.7102, 0.5753], ["Nb", 0.317, 0.2363, 0.1448], ["Nb", 0.5502, 0.0848, 0.2122], ["O", 0.4202, 0.2439, 0.8314], ["O", 0.702, 0.4893, 0.9692], ["O", 0.2539, 0.1945, 0.6685], ["O", 0.7034, 0.54, 0.352], ["O", 0.6712, 0.3485, 0.4551], ["Nb", 0.3962, 0.5097, 0.678], ["Si", 0.2236, 0.7472, 0.0254], ["O", 0.5971, 0.1164, 0.7808], ["Si", 0.7493, 0.4107, 0.3676], ["O", 0.9162, 0.1203, 0.1102], ["O", 0.1003, 0.3064, 0.8441], ["Si", 0.4234, 0.936, 0.5757], ["O", 0.8081, 0.6515, 0.0704], ["O", 0.0784, 0.128, 0.3741], ["O", 0.5613, 0.0038, 0.0795], ["O", 0.2838, 0.2776, 0.9937], ["O", 0.3001, 0.6282, 0.7298], ["O", 0.7161, 0.9049, 0.9706], ["Si", 0.402, 0.7252, 0.2143], ["O", 0.2675, 0.3937, 0.7211], ["Si", 0.3949, 0.9586, 0.321], ["Si", 0.9865, 0.5884, 0.6575], ["O", 0.612, 0.7076, 0.9663], ["O", 0.9683, 0.9007, 0.9936], ["O", 0.9102, 0.8085, 0.1832], ["O", 0.7836, 0.6415, 0.8466], ["Si", 0.9746, 0.3544, 0.7978], ["Si", 0.7541, 0.3723, 0.9195], ["O", 0.8863, 0.3775, 0.8971], ["O", 0.7522, 0.0388, 0.6322], ["O", 0.3529, 0.8377, 0.2817], ["Si", 0.1925, 0.6974, 0.7811], ["O", 0.7082, 0.1168, 0.2198], ["O", 0.3482, 0.9692, 0.6811], ["O", 0.2947, 0.4833, 0.5191], ["O", 0.617, 0.7146, 0.4543], ["O", 0.7247, 0.7366, 0.26], ["Nb", 0.7986, 0.2223, 0.1629], ["O", 0.6811, 0.3339, 0.808], ["Nb", 0.0414, 0.5898, 0.3728], ["Si", 0.7233, 0.6229, 0.9647], ["O", 0.7414, 0.3497, 0.2448], ["O", 0.334, 0.6243, 0.3051], ["O", 0.829, 0.839, 0.771], ["Si", 0.0159, 0.8536, 0.121], ["O", 0.6553, 0.7372, 0.6734], ["O", 0.8413, 0.0797, 0.8415], ["Nb", 0.542, 0.2782, 0.752], ["O", 0.1952, 0.6691, 0.9169], ["O", 0.5365, 0.1852, 0.357], ["O", 0.2543, 0.8705, 0.9754], ["O", 0.3097, 0.367, 0.2223], ["O", 0.4531, 0.8008, 0.5754], ["Nb", 0.254, 0.2537, 0.8274], ["Si", 0.7805, 0.7189, 0.7318], ["Si", 0.639, 0.663, 0.3307], ["O", 0.1508, 0.4787, 0.3285], ["O", 0.2438, 0.0893, 0.8608], ["O", 0.4743, 0.2126, 0.1312], ["O", 0.1132, 0.7578, 0.1005], ["O", 0.8795, 0.3914, 0.4183], ["O", 0.3414, 0.2723, 0.4495], ["O", 0.9118, 0.6007, 0.2687], ["O", 0.3641, 0.0712, 0.2352], ["O", 0.0975, 0.7181, 0.3638], ["O", 0.4702, 0.4321, 0.3764], ["Nb", 0.5538, 0.8593, 0.0025], ["Nb", 0.0489, 0.1126, 0.2165], ["Nb", 0.3143, 0.483, 0.3517], ["O", 0.4819, 0.4494, 0.7974], ["O", 0.005, 0.0134, 0.6915], ["O", 0.9259, 0.2596, 0.7166], ["O", 0.4501, 0.9003, 0.8822], ["O", 0.7437, 0.2758, 0.019], ["O", 0.4743, 0.8101, 0.116], ["O", 0.8977, 0.1649, 0.5127], ["Nb", 0.5232, 0.297, 0.4564], ["Nb", 0.8908, 0.1084, 0.6793], ["O", 0.3648, 0.9791, 0.4527], ["O", 0.0191, 0.5634, 0.5296], ["Nb", 0.84, 0.9346, 0.8967], ["O", 0.8646, 0.6573, 0.6471], ["Si", 0.6244, 0.0763, 0.6526], ["O", 0.0764, 0.6638, 0.7213], ["O", 0.0667, 0.955, 0.1945], ["O", 0.5896, 0.204, 0.5981], ["O", 0.4552, 0.3525, 0.6158], ["O", 0.5228, 0.6589, 0.2572]]}, "run_times": ["r²SCAN and HSE06 on the channel's crystal in our DFT code (8 atoms): 44 s on 16 vCPUs (Intel Xeon).", "melt and quench of the insulator on the channel with PET-MAD, 10 runs (234 atoms): 510 to 1,268 s each on 16 vCPUs (AMD EPYC, Intel Xeon).", "r²SCAN relaxation of the stack in our DFT code, 10 runs (234 atoms): 346 to 1,072 s each on 16 vCPUs (AMD EPYC, Intel Xeon).", "melt, quench and vibrations of the glass with PET-MAD, on its energy's gradient, 6 runs (104 atoms): 1,958 to 2,135 s each on 4 vCPUs (Intel Xeon).", "r²SCAN relaxation of the glass in our DFT code, 6 runs (104 atoms): 126 to 1,464 s each on 16 vCPUs (AMD EPYC, Intel Xeon).", "levels of the glass in our DFT code, once with HSE06 and twice with dielectric-dependent PBE0, 6 runs (104 atoms): 241 to 674 s each on 16 vCPUs (AMD EPYC, Intel Xeon)."]}